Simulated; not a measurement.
{"formula": "Sr5Cu3", "space_group": "I4/mcm", "property": "relaxed structure and formation energy", "method": {"name": "r²SCAN", "program": "dft", "known_error": "On alloys and other crystals with few anions or none in our tests, it missed measured formation enthalpies by 0.05 eV per atom and volumes by 1.5% on average. Its competing phases and elements may have used any of our builds. Put on one zero, their energies agreed within 0.13 meV per atom in nine of ten, but about one magnetic run in fifty ended in another state."}, "notes": ["The hull is built from a list of measured and predicted phases of these elements, in the same method. Most of those were relaxed by a learned potential and then loosely by DFT, which in a few left the potential's cell as it was.", "In our tests the cohesive energies of 22 transition metals missed by 0.4 eV per atom on average, and a compound carries its elements' errors in proportion.", "The states at the Fermi level are averaged over about 0.1 eV.", "A label such as Sr1 counts that element's sites, in the structure's order.", "The formation energy is relative to fcc Sr (ferromagnetic in r²SCAN, unlike the real metal; the moments lower that metal by about 8 meV per Sr atom) and fcc Cu.", "Our list of phases has no other structure of this formula, so none was compared."], "structure": {"cell": {"a": 8.142, "c": 15.935}, "sites": [["Sr", "4c", 0, 0, 0], ["Sr", "16l", 0.1737, 0.6737, 0.1429], ["Cu", "4a", 0, 0, 0.25], ["Cu", "8h", 0.395, 0.895, 0]], "relaxed_in": "r²SCAN", "before_relaxation": {"source": "a guess, made by putting other elements into a known structure and scaling its cell", "space_group": "I4/mcm", "cell": {"a": 8.204, "c": 15.319}, "sites": [["Sr", "4c", 0, 0, 0], ["Sr", "16l", 0.164, 0.664, 0.15], ["Cu", "4a", 0, 0, 0.25], ["Cu", "8h", 0.378, 0.878, 0]]}}, "values": {"formation_energy_eV_per_atom": 0.023, "energy_above_hull_meV_per_atom": 80, "cohesive_energy_eV_per_atom": 2.56, "band_gap_eV": 0.0, "states_at_fermi_level_per_eV_per_atom": 0.54, "unenhanced_sommerfeld_coefficient_mJ_per_K2_per_mol_of_atoms": 1.27, "density_g_per_cm3": 3.95, "volume_Å3_per_atom": 33.01, "magnetic_order": "none", "dimensions_of_bonding": 3, "is_polar": false, "nearest_neighbours_Å": {"Cu–Cu": 2.42, "Sr–Cu": 3.26}, "neighbours": {"Sr1": "6 Cu (4 at 3.33 and 2 at 3.98 Å) and 8 Sr at 3.77 Å", "Sr2": "5 Cu (2 at 3.26, 1 at 3.42 and 2 at 3.46 Å) and 4 Sr (2 at 3.77, 1 at 3.84 and 1 at 4.00 Å)", "Cu1": "10 Sr (8 at 3.46 and 2 at 3.98 Å)", "Cu2": "1 Cu at 2.42 Å and 8 Sr (4 at 3.26, 2 at 3.33 and 2 at 3.42 Å)"}, "lowest_mixture_of_other_formulas": [{"formula": "SrCu", "space_group": "P6_3/mmc", "share_of_atoms": 0.75, "formation_energy_eV_per_atom": -0.076, "structure_is_from": "the Materials Project"}, {"formula": "Sr", "share_of_atoms": 0.25}], "energy_above_that_mixture_meV_per_atom": 80}, "notes_on_the_results": {"notes": ["DFT reaches this structure both by itself and after a learned potential has taken the relaxation's first steps. No distortion of lower symmetry was looked for, except any that an order of spins or orbitals brings, so the crystal may be unstable against one.", "No lower state came from starting with parallel spins."]}, "run_times": {"relaxation_and_ground_state": ["The learned potential PET-MAD, first guess at the structure, which DFT may not use (16 atoms): 11 s on 4 vCPUs (AMD EPYC).", "r²SCAN single point, 5 runs (16 atoms): from 24 s (75 k-points, light settings) to 72 s (75 k-points, spin-polarised, light settings) on 4 vCPUs (Intel Xeon), summing to 4.5 min.", "r²SCAN single point (16 atoms, 200 k-points): 7 s on 16 vCPUs (AMD EPYC).", "r²SCAN relaxation (16 atoms, 75 k-points, 4 steps): 22 s on 16 vCPUs (Intel Xeon).", "r²SCAN relaxation (16 atoms, 32 k-points, 5 steps): 54 s on 4 vCPUs (Intel Xeon).", "r²SCAN single point with band energies (16 atoms, 5×5×5 k-mesh, bands at 61 k-points): 22 s on 16 vCPUs (Intel Xeon).", "Together these used 36 vCPU-minutes."]}}